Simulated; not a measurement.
{"series": "A molecule breaks one of a surface atom's bonds (the etchant: HF; the surface: amorphous SiO₂ with 4.1 Si–CH₃ per nm²; the site: 1; the bond: to *O (a back bond); the atom's end groups: (CH₃); the atom's bonds to the solid: 3)", "what_changes": "the proton's relay", "about": "These values are gathered from the members' own records, and the series may have further members that aren't given here. A pair of members is compared in the methods that have both. The methods disagree on it if two put it in opposite orders, each by more than any stated margin, and it's otherwise too close to tell if one is within that margin. Signs are counted likewise. A percentage is null where the mean size is within the margin. Agreement between methods doesn't show that they're right.", "quantities": [{"quantity": "the barrier from the lowest earlier minimum on the surface to the saddle, in eV"}, {"quantity": "the largest rise on the whole way from the reactants to the products, any desorption included, in eV", "methods_and_checks": ["Plane-wave PAW DFT on slabs in VASP 6.6.1, with no zero-point terms. A learned potential proposed the structures, r²SCAN+rVV10 converged them, and any other method is a single point on those. Where 17 saddles from the same search were set against experiments, mostly for small molecules on silicon and metals, r²SCAN+rVV10's energy from the gas was off by 0.38 eV on average (70% of their mean size), and too low in 16. Against seven measured activation energies of eliminations from silanes, halodisilanes and germanes in the gas, r²SCAN+rVV10 with zero-point terms was off by 0.18 eV on average (8%), and missed our mark on the changes between like reactions (0.28 eV off, or about 100% of their mean size). On those molecules ωB97M-V (7%) and CCSD(T) (5%) met our marks. The highest step of one atom's removal didn't predict the measured activation energies of eight whole etches of Si and SiO₂, and missed our mark. Three of those, all by halogens or their atoms, had a stage for which no path to a stable product was found, and the other five were off by 0.8 eV on average (about 80%). These checks, and any counts of repeated searches, are from calculations in our DFT code, another code. The quickest 26 of 28 steps that were searched afresh in both codes had the same sort of outcome, though in one a search found only a part of the path. Their r²SCAN+rVV10 barriers and other energies differed by a mean 0.018 eV (under 2%), and by at most 0.05 eV but for two reaction energies (0.13 and 0.28 eV), whose searches probably found different products. The other 2 weren't compared. RPBE has no dispersion term, so can put a state that dispersion binds, as it does a large adsorbed molecule, far too high. The methods' agreement is therefore also counted without it. A value “on a cluster” is a hybrid's on the slab, corrected to the named method on a cluster that is cut from it, and so isn't independent of that hybrid's."]}, {"quantity": "the saddle's energy from the gas, in eV", "methods_and_checks": ["Plane-wave PAW DFT on slabs in VASP 6.6.1, with no zero-point terms. A learned potential proposed the structures, r²SCAN+rVV10 converged them, and any other method is a single point on those. Where 17 saddles from the same search were set against experiments, mostly for small molecules on silicon and metals, r²SCAN+rVV10's energy from the gas was off by 0.38 eV on average (70% of their mean size), and too low in 16. Against seven measured activation energies of eliminations from silanes, halodisilanes and germanes in the gas, r²SCAN+rVV10 with zero-point terms was off by 0.18 eV on average (8%), and missed our mark on the changes between like reactions (0.28 eV off, or about 100% of their mean size). On those molecules ωB97M-V (7%) and CCSD(T) (5%) met our marks. The highest step of one atom's removal didn't predict the measured activation energies of eight whole etches of Si and SiO₂, and missed our mark. Three of those, all by halogens or their atoms, had a stage for which no path to a stable product was found, and the other five were off by 0.8 eV on average (about 80%). These checks, and any counts of repeated searches, are from calculations in our DFT code, another code. The quickest 26 of 28 steps that were searched afresh in both codes had the same sort of outcome, though in one a search found only a part of the path. Their r²SCAN+rVV10 barriers and other energies differed by a mean 0.018 eV (under 2%), and by at most 0.05 eV but for two reaction energies (0.13 and 0.28 eV), whose searches probably found different products. The other 2 weren't compared. RPBE has no dispersion term, so can put a state that dispersion binds, as it does a large adsorbed molecule, far too high. The methods' agreement is therefore also counted without it. A value “on a cluster” is a hybrid's on the slab, corrected to the named method on a cluster that is cut from it, and so isn't independent of that hybrid's."], "members": [{"member": "HF", "note": "Its own record lists a doubt. Its layer is crowded, and the value includes that strain or its relief.", "r²SCAN+rVV10": -0.21, "CCSD(T) on a cluster": 0.24, "HSE06-D3(BJ)": 0.05, "rev-vdW-DF2": -0.16, "RPBE": 0.6, "ωB97M-V on a cluster": 0.05}, {"member": "H₂O", "note": "Its own record lists a doubt. Its layer is crowded, and the value includes that strain or its relief.", "r²SCAN+rVV10": -0.25, "CCSD(T) on a cluster": 0.16, "HSE06-D3(BJ)": 0.0, "rev-vdW-DF2": -0.17, "RPBE": 0.75, "ωB97M-V on a cluster": 0.01}, {"member": "NH₃", "note": "Its own record lists a doubt. Its layer is crowded, and the value includes that strain or its relief.", "r²SCAN+rVV10": -0.55, "CCSD(T) on a cluster": -0.27, "HSE06-D3(BJ)": -0.35, "rev-vdW-DF2": -0.46, "RPBE": 0.35, "ωB97M-V on a cluster": -0.39}, {"member": "none", "note": "Its own record lists a doubt. Its layer is crowded, and the value includes that strain or its relief.", "r²SCAN+rVV10": 0.68, "CCSD(T) on a cluster": 0.93, "HSE06-D3(BJ)": 0.81, "rev-vdW-DF2": 0.65, "RPBE": 1.05, "ωB97M-V on a cluster": 0.8}], "agreement": {"margin": 0.03, "all methods but CCSD(T) on a cluster and RPBE and ωB97M-V on a cluster": {"on_each_member's_sign": {"agree": 2, "disagree": 1, "too_close_to_tell": 1}, "on_each_pair's_order": {"agree": 5, "disagree": 0, "too_close_to_tell": 1}}, "all methods": {"on_each_member's_sign": {"agree": 1, "disagree": 3}, "on_each_pair's_order": {"agree": 5, "disagree": 1}}, "HSE06-D3(BJ) against r²SCAN+rVV10": {"on_each_member's_sign": {"agree": 2, "disagree": 1, "too_close_to_tell": 1}, "on_each_pair's_order": {"agree": 6, "disagree": 0}, "mean_difference": 0.21, "mean_absolute_difference_as_percent_of_the_mean_size": 49.7, "mean_absolute_difference_in_changes_between_members_as_percent_of_their_mean_size": 11.8}, "rev-vdW-DF2 against r²SCAN+rVV10": {"on_each_member's_sign": {"agree": 4, "disagree": 0}, "on_each_pair's_order": {"agree": 5, "disagree": 0, "too_close_to_tell": 1}, "mean_difference": 0.0475, "mean_absolute_difference_as_percent_of_the_mean_size": 14.8, "mean_absolute_difference_in_changes_between_members_as_percent_of_their_mean_size": 10.5}, "CCSD(T) on a cluster against r²SCAN+rVV10": {"on_each_member's_sign": {"agree": 2, "disagree": 2}, "on_each_pair's_order": {"agree": 6, "disagree": 0}, "mean_difference": 0.348, "mean_absolute_difference_as_percent_of_the_mean_size": 82.2, "mean_absolute_difference_in_changes_between_members_as_percent_of_their_mean_size": 19.6}, "RPBE against r²SCAN+rVV10": {"on_each_member's_sign": {"agree": 1, "disagree": 3}, "on_each_pair's_order": {"agree": 5, "disagree": 1}, "mean_difference": 0.77, "mean_absolute_difference_as_percent_of_the_mean_size": 182.2, "mean_absolute_difference_in_changes_between_members_as_percent_of_their_mean_size": 53.1}, "ωB97M-V on a cluster against r²SCAN+rVV10": {"on_each_member's_sign": {"agree": 2, "disagree": 1, "too_close_to_tell": 1}, "on_each_pair's_order": {"agree": 6, "disagree": 0}, "mean_difference": 0.2, "mean_absolute_difference_as_percent_of_the_mean_size": 47.3, "mean_absolute_difference_in_changes_between_members_as_percent_of_their_mean_size": 13.9}}}, {"quantity": "the adsorption energy, in eV", "methods_and_checks": ["Plane-wave PAW DFT on slabs in VASP 6.6.1, with no zero-point terms. A learned potential proposed the structures, r²SCAN+rVV10 converged them, and any other method is a single point on those. Where 17 saddles from the same search were set against experiments, mostly for small molecules on silicon and metals, r²SCAN+rVV10's energy from the gas was off by 0.38 eV on average (70% of their mean size), and too low in 16. Against seven measured activation energies of eliminations from silanes, halodisilanes and germanes in the gas, r²SCAN+rVV10 with zero-point terms was off by 0.18 eV on average (8%), and missed our mark on the changes between like reactions (0.28 eV off, or about 100% of their mean size). On those molecules ωB97M-V (7%) and CCSD(T) (5%) met our marks. The highest step of one atom's removal didn't predict the measured activation energies of eight whole etches of Si and SiO₂, and missed our mark. Three of those, all by halogens or their atoms, had a stage for which no path to a stable product was found, and the other five were off by 0.8 eV on average (about 80%). These checks, and any counts of repeated searches, are from calculations in our DFT code, another code. The quickest 26 of 28 steps that were searched afresh in both codes had the same sort of outcome, though in one a search found only a part of the path. Their r²SCAN+rVV10 barriers and other energies differed by a mean 0.018 eV (under 2%), and by at most 0.05 eV but for two reaction energies (0.13 and 0.28 eV), whose searches probably found different products. The other 2 weren't compared. RPBE has no dispersion term, so can put a state that dispersion binds, as it does a large adsorbed molecule, far too high. The methods' agreement is therefore also counted without it. A value “on a cluster” is a hybrid's on the slab, corrected to the named method on a cluster that is cut from it, and so isn't independent of that hybrid's."]}, {"quantity": "the reaction energy, in eV", "methods_and_checks": ["Plane-wave PAW DFT on slabs in VASP 6.6.1, with no zero-point terms. A learned potential proposed the structures, r²SCAN+rVV10 converged them, and any other method is a single point on those. Where 17 saddles from the same search were set against experiments, mostly for small molecules on silicon and metals, r²SCAN+rVV10's energy from the gas was off by 0.38 eV on average (70% of their mean size), and too low in 16. Against seven measured activation energies of eliminations from silanes, halodisilanes and germanes in the gas, r²SCAN+rVV10 with zero-point terms was off by 0.18 eV on average (8%), and missed our mark on the changes between like reactions (0.28 eV off, or about 100% of their mean size). On those molecules ωB97M-V (7%) and CCSD(T) (5%) met our marks. The highest step of one atom's removal didn't predict the measured activation energies of eight whole etches of Si and SiO₂, and missed our mark. Three of those, all by halogens or their atoms, had a stage for which no path to a stable product was found, and the other five were off by 0.8 eV on average (about 80%). These checks, and any counts of repeated searches, are from calculations in our DFT code, another code. The quickest 26 of 28 steps that were searched afresh in both codes had the same sort of outcome, though in one a search found only a part of the path. Their r²SCAN+rVV10 barriers and other energies differed by a mean 0.018 eV (under 2%), and by at most 0.05 eV but for two reaction energies (0.13 and 0.28 eV), whose searches probably found different products. The other 2 weren't compared. RPBE has no dispersion term, so can put a state that dispersion binds, as it does a large adsorbed molecule, far too high. The methods' agreement is therefore also counted without it. A value “on a cluster” is a hybrid's on the slab, corrected to the named method on a cluster that is cut from it, and so isn't independent of that hybrid's. A relay comes back unchanged, so it can't change this energy. Any differences here only show which forms of the surface and the product each case's search found."], "members": [{"member": "HF", "note": "Its own record lists a doubt. Its layer is crowded, and the value includes that strain or its relief. It's to the lowest product found, which is at another bond or site than the path. The path's own is -0.20 eV in r²SCAN+rVV10.", "r²SCAN+rVV10": -2.14, "HSE06-D3(BJ)": -2.06, "rev-vdW-DF2": -2.04, "RPBE": -2.03}, {"member": "H₂O", "note": "Its own record lists a doubt. Its layer is crowded, and the value includes that strain or its relief. It's to the lowest product found, which is at another bond or site than the path. The path's own is -0.21 eV in r²SCAN+rVV10.", "r²SCAN+rVV10": -2.15, "HSE06-D3(BJ)": -2.07, "rev-vdW-DF2": -2.04, "RPBE": -2.0}, {"member": "NH₃", "note": "Its own record lists a doubt. Its layer is crowded, and the value includes that strain or its relief. It's to the lowest product found, which is at another bond or site than the path. The path's own is -0.21 eV in r²SCAN+rVV10.", "r²SCAN+rVV10": -2.15, "HSE06-D3(BJ)": -2.07, "rev-vdW-DF2": -2.04, "RPBE": -2.0}, {"member": "none", "note": "Its own record lists a doubt. Its layer is crowded, and the value includes that strain or its relief. It's to the lowest product found, which is at another bond or site than the path. The path's own is -0.21 eV in r²SCAN+rVV10.", "r²SCAN+rVV10": -2.15, "HSE06-D3(BJ)": -2.07, "rev-vdW-DF2": -2.04, "RPBE": -2.0}], "agreement": {"margin": 0.03, "all methods but RPBE": {"on_each_member's_sign": {"agree": 4, "disagree": 0}, "on_each_pair's_order": {"agree": 0, "disagree": 0, "too_close_to_tell": 6}}, "all methods": {"on_each_member's_sign": {"agree": 4, "disagree": 0}, "on_each_pair's_order": {"agree": 0, "disagree": 0, "too_close_to_tell": 6}}, "HSE06-D3(BJ) against r²SCAN+rVV10": {"on_each_member's_sign": {"agree": 4, "disagree": 0}, "on_each_pair's_order": {"agree": 0, "disagree": 0, "too_close_to_tell": 6}, "mean_difference": 0.08, "mean_absolute_difference_as_percent_of_the_mean_size": 3.7, "mean_absolute_difference_in_changes_between_members_as_percent_of_their_mean_size": null}, "rev-vdW-DF2 against r²SCAN+rVV10": {"on_each_member's_sign": {"agree": 4, "disagree": 0}, "on_each_pair's_order": {"agree": 0, "disagree": 0, "too_close_to_tell": 6}, "mean_difference": 0.107, "mean_absolute_difference_as_percent_of_the_mean_size": 5.0, "mean_absolute_difference_in_changes_between_members_as_percent_of_their_mean_size": null}, "RPBE against r²SCAN+rVV10": {"on_each_member's_sign": {"agree": 4, "disagree": 0}, "on_each_pair's_order": {"agree": 0, "disagree": 0, "too_close_to_tell": 6}, "mean_difference": 0.14, "mean_absolute_difference_as_percent_of_the_mean_size": 6.5, "mean_absolute_difference_in_changes_between_members_as_percent_of_their_mean_size": null}}}]}